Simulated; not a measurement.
{"formula": "NaReO4", "space_group": "I4_1/a", "property": "phonon spectrum", "method": {"name": "harmonic phonons by finite displacements in r²SCAN", "program": "The DFT code for the forces and phonopy 4.13 for the interpolation, with our own scripts for the force constants and sums", "known_error": "In our tests of r²SCAN on insulators without moments, the highest optical frequency at Γ, without any longitudinal shift, was typically 1.3% from the measured one (91 crystals) and the entropy at 298 K 1.2% (62), with nine in ten within about 6 and 4%, but one soft polar mode was 30% too low."}, "notes": ["The force constants are from frozen waves at 4 distinct wavevectors, on a superlattice that is at least 10 Å across.", "The LO–TO splitting is from Born charges and ε∞ found by perturbation theory with r²SCAN.", "The sums over the modes are given whether or not the crystal survives to each temperature, and leave out anharmonicity and thermal expansion.", "An instability between the calculated wavevectors could be missed, as could a weak one to a uniform strain.", "The Debye temperature is that of a Debye spectrum with the same mean frequency, and can lie far from the usual one, which rests on the sound waves.", "The dispersion's lines are in the reciprocal axes of the conventional cell, and run from Γ up to the wave that doubles the primitive cell. A point with * is interpolated, which is least sure for the lowest branches, and can make a real mode imaginary. At ζ = 0 the longitudinal modes have their shift for that direction.", "Wavevectors q are in the reciprocal axes of the conventional cell.", "The values leave out spin–orbit coupling.", "The remaining notes are on the crystal's structure and ground state.", "The gap in r²SCAN is typically 20 to 30% too narrow, by our tests."], "structure": {"origin_choice": 2, "cell": {"a": 5.345, "c": 11.575}, "sites": [["Na", "4a", 0, 0.25, 0.125], ["Re", "4b", 0, 0.25, 0.625], ["O", "16f", 0.1351, 0.0188, 0.7094]], "relaxed_in": "r²SCAN", "starting_structure": "a calculated one from the Materials Project"}, "values": {"has_imaginary_modes": false, "highest_frequency_cm-1": 992, "optical_frequencies_at_gamma_cm-1": [80, 92, 92, 102, 102, 131, 131, 134, 134, 135, 151, 165, 198, 198, 226, 274, 301, 301, 322, 339, 381, 385, 385, 386, 398, 898, 901, 901, 912, 912, 939, 985, 991], "frequencies_at_zone_boundary_cm-1": {"q = (0, 0, 1)": [36, 36, 58, 58, 69, 69, 116, 116, 122, 122, 142, 142, 155, 155, 182, 182, 184, 184, 306, 306, 339, 339, 351, 351, 389, 389, 389, 389, 890, 890, 924, 924, 953, 953, 989, 989], "q = (1/2, 0, 1/2)": [43, 45, 61, 80, 80, 83, 113, 122, 126, 129, 132, 153, 159, 166, 167, 174, 198, 208, 287, 303, 326, 339, 350, 372, 375, 380, 392, 393, 898, 903, 913, 916, 922, 964, 987, 991], "q = (1/2, 1/2, 0)": [57, 57, 74, 74, 78, 78, 123, 123, 131, 131, 143, 143, 160, 160, 180, 180, 183, 183, 295, 295, 333, 333, 359, 359, 380, 380, 386, 386, 903, 903, 921, 921, 936, 936, 990, 990]}, "dispersion_cm-1": {"(ζ, 0, 0)": {"ζ = 0": [0, 0, 0, 80, 92, 92, 102, 102, 131, 131, 134, 135, 151, 165, 186, 198, 198, 226, 274, 301, 322, 325, 339, 381, 385, 385, 386, 398, 898, 901, 901, 912, 939, 968, 985, 991], "ζ = 1/2*": [43, 50, 55, 78, 79, 87, 110, 117, 125, 131, 143, 148, 158, 164, 174, 178, 196, 200, 296, 299, 322, 343, 350, 371, 373, 381, 387, 396, 898, 907, 908, 916, 923, 965, 987, 991], "ζ = 1": [36, 36, 58, 58, 69, 69, 116, 116, 122, 122, 142, 142, 155, 155, 182, 182, 184, 184, 306, 306, 339, 339, 351, 351, 389, 389, 389, 389, 890, 890, 924, 924, 953, 953, 989, 989]}, "(ζ, ζ, 0)": {"ζ = 0": [0, 0, 0, 80, 92, 92, 102, 102, 131, 131, 134, 135, 151, 165, 186, 198, 198, 226, 274, 301, 322, 325, 339, 381, 385, 385, 386, 398, 898, 901, 901, 912, 939, 968, 985, 991], "ζ = 1/4*": [37, 41, 57, 75, 81, 90, 117, 123, 126, 128, 132, 143, 156, 171, 178, 186, 196, 208, 284, 303, 314, 336, 361, 361, 379, 380, 390, 394, 900, 906, 912, 914, 927, 959, 986, 992], "ζ = 1/2": [57, 57, 74, 74, 78, 78, 123, 123, 131, 131, 143, 143, 160, 160, 180, 180, 183, 183, 295, 295, 333, 333, 359, 359, 380, 380, 386, 386, 903, 903, 921, 921, 936, 936, 990, 990]}, "(0, 0, ζ)": {"ζ = 0": [0, 0, 0, 80, 92, 92, 102, 102, 131, 131, 134, 134, 151, 161, 165, 198, 198, 226, 301, 301, 313, 322, 339, 381, 385, 385, 386, 399, 901, 901, 912, 912, 939, 967, 985, 991], "ζ = 1/2*": [23, 23, 39, 73, 73, 80, 113, 113, 126, 126, 139, 139, 153, 155, 169, 190, 190, 211, 304, 304, 320, 333, 346, 364, 387, 387, 390, 395, 894, 894, 920, 920, 944, 963, 987, 990], "ζ = 1": [36, 36, 58, 58, 69, 69, 116, 116, 122, 122, 142, 142, 155, 155, 182, 182, 184, 184, 306, 306, 339, 339, 351, 351, 389, 389, 389, 389, 890, 890, 924, 924, 953, 953, 989, 989]}}, "density_of_states": {"bin_width_cm-1": 50, "percent_of_modes": [4, 12, 17, 15, 2, 3, 9, 15, 0, 0, 0, 0, 0, 0, 0, 0, 0, 3, 12, 8]}, "mean_frequency_cm-1": 368, "mean_frequency_by_element_cm-1": {"Na": 138, "Re": 192, "O": 469}, "debye_temperature_of_the_mean_frequency_K": 705, "widest_gap_cm-1": 491, "branch_groups": [{"branches": 6, "range_cm-1": [0, 92], "kinetic_energy_percent": {"Re": 74, "O": 23}}, {"branches": 12, "range_cm-1": [102, 226], "kinetic_energy_percent": {"O": 49, "Na": 48}}, {"branches": 10, "range_cm-1": [274, 399], "kinetic_energy_percent": {"O": 94}}, {"branches": 6, "range_cm-1": [890, 968], "kinetic_energy_percent": {"O": 88, "Re": 12}}, {"branches": 2, "range_cm-1": [985, 992], "kinetic_energy_percent": {"O": 100}}], "zero_point_energy_meV_per_atom": 68.4, "vibrational_free_energy_meV_per_atom": {"50 K": 68, "100 K": 65, "200 K": 51, "298 K": 29, "600 K": -74, "1000 K": -264}, "vibrational_entropy_J_per_K_mol_atoms": {"50 K": 3.1, "100 K": 8.6, "200 K": 17.9, "298 K": 24.9, "600 K": 39.5, "1000 K": 51.4}, "isochoric_heat_capacity_J_per_K_mol_atoms": {"50 K": 5.3, "100 K": 10.7, "200 K": 16.1, "298 K": 18.8, "600 K": 22.6, "1000 K": 24.0}, "isochoric_specific_heat_at_298_K_J_per_g_K": 0.413, "mean_on_site_force_constant_N_per_m": {"Na": 27, "Re": 1238, "O": 307}, "rms_displacement_along_one_axis_at_298_K_Å": {"Na": 0.15, "Re": 0.107, "O": 0.132}, "rms_displacement_along_one_axis_at_0_K_Å": {"Na": 0.075, "Re": 0.035, "O": 0.065}, "rms_displacement_by_axis_at_298_K_Å": {"Na": {"c": 0.145, "perpendicular to c": 0.152}, "Re": {"c": 0.114, "perpendicular to c": 0.104}, "O": {"c": 0.137, "perpendicular to c": 0.129}}}, "measured": ["Measured: heat capacity 133.89 J/(mol K) (298 K).", "Measured: heat capacity 133.89 J/(mol K), or 22.315 J/(K·mol of atoms) (298 K).", "Measured: standard entropy 151.5 J/(mol K), or 25.25 J/(K·mol of atoms) (298.15 K, literature value quoted from the National Bureau of Standards tables).", "Measured: standard entropy 25.25 J/(K·mol of atoms) (298.15 K, literature value quoted from the National Bureau of Standards tables).", "Measured: standard entropy 151.5 J/(mol K) (298.15 K, literature value quoted from the National Bureau of Standards tables)."], "ground_state": {"method": "r²SCAN", "program": "dft", "energy_above_hull_meV_per_atom": 0, "magnetic_order": "none"}, "notes_on_the_results": {"notes": ["The optical frequencies at Γ are without the shift of the longitudinal modes, which takes none above the highest.", "The zone's boundary is listed only where a wave doubles the cell. The softest mode there has 67% of its kinetic energy on Re and 32% on O, and moves the atoms mostly perpendicular to c. O moves furthest."]}, "run_times": {"this_property": ["r²SCAN single point, 43 runs: from 7 s (12 atoms, 72 k-points) to 24 s (24 atoms, 36 k-points) on 4 vCPUs (AMD EPYC), summing to 14 min.", "r²SCAN DFPT permittivity and Born charges with their ground state (12 atoms, 75 k-points, further k-points of its own for the field's response): 7 s on 16 vCPUs (AMD EPYC).", "phonopy, phonon spectrum and thermal properties from given force constants (12 atoms): 5 s on 4 vCPUs (AMD EPYC).", "phonopy, phonon density of states from given force constants (12 atoms): 3 s on 4 vCPUs (AMD EPYC).", "phonopy, phonon dispersion from given force constants (12 atoms): 2 s on 4 vCPUs (AMD EPYC).", "Together these used 59 vCPU-minutes."]}}